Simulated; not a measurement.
{"reaction": "IrCp(CO)(PH3) → IrCp(CO) + PH3", "what": "Loss of PH3 from carbonyl(cyclopentadienyl)(phosphine)iridium as a neutral molecule, in the gas", "ligands": {"Cp": "cyclopentadienyl", "CO": "carbonyl", "PH3": "phosphine"}, "about": "Each species is calculated as one uncharged molecule in vacuum, in its lowest form found, whatever its form in a real solid, liquid or vapour. Molecules are chosen to fill series, and some have never been made.", "series": ["Loss of PH3 from MCp(CO)(PH3) as a neutral molecule, in the gas", "Loss of L from IrCp(CO)L as a neutral molecule, in the gas"], "method": {"program": "The DFT code, in Gaussian basis sets, with all electrons and scalar relativity (X2C).", "structures": "Shapes, conformers and spins were searched with the learned potential OrbMol-v2. The lowest few of each spin were then relaxed in PBE0-D3(BJ), which also gave the harmonic vibrations. That used x2c-TZVPPall on C and H, and the energies' basis on other atoms.", "energies": "Single points on those structures, each with a search for lower electronic states, in x2c-TZVPPall (quadruple zeta from K on) with added diffuse functions, and with no counterpoise correction. Open shells are unrestricted, and so is a singlet where that lowers it. Each species has the spin that is lowest in ωB97M-V, which is the main method. ωB97M(2) is a double hybrid. Its second-order term can fail badly for a partly filled d shell, above all in the first row.", "CCSD(T)": "On restricted Hartree–Fock orbitals, in x2c-TZVPPall, plus MP2's change on going to x2c-QZVPPall with added diffuse functions. Hf to Hg instead have cc-pwCVTZ-PP and cc-pwCVQZ-PP, with core potentials. The valence is correlated, with any shells just under it, and the rest is frozen. It isn't extrapolated to a complete basis.", "thermal_terms": "An ideal gas at 1 bar, of rigid rotors with PBE0-D3(BJ)'s unscaled harmonic vibrations. The entropy of modes under about 100 cm⁻¹ is damped by Grimme's formula. Only one conformer counts, so entropies and free energies of floppy molecules are rough. All the methods share these terms, and the spin–orbit shift.", "charges_and_bond_orders": "Intrinsic charges and spin populations come from the DFT code's own form of intrinsic atomic orbitals, and bond orders are Wiberg–Mayer indices in similar orbitals.", "spin_orbit_coupling": "Its shift is that of self-consistent two-component PBE0, in a triple-zeta basis with spin–orbit core potentials on heavy atoms. A light degenerate radical has its first-order lowering instead, and a free F, Cl or Br atom has its hydride's shift plus that lowering (an atom's from the DFT code's built-in PBE atom)."}, "check_against_measurements": "This reaction counts as unchecked, as the check had too few cases like it. On 25 measured binding enthalpies of neutral ligands (mostly CO on transition metals, and amines and ethers on group 13), ωB97M-V is off by a mean of 13 kJ/mol (12%), and misses the marks that were set beforehand.", "check_of_the_search": "Of 139 random reactions that were searched again, with 2.5 times the effort and other random starts, 0 of 263 species and 2 of 32 saddles came out over 4 kJ/mol lower. The largest fall in a barrier was 41 kJ/mol (13%). The reaction enthalpies moved by a mean of 0.1 kJ/mol (0.04%). That leaves out 1 whose repeat hadn't ended.", "doubts": ["Some of these results are doubtful; see the notes after them."], "products_less_reactants": {"enthalpy_at_298_K_kJ_per_mol": {"ωB97M-V": 237.1, "PBE0-D3(BJ)": 248.0, "r²SCAN-D4": 238.0, "ωB97M(2)": 262.2, "CCSD(T)": 251.0}, "agreement": "The 5 values agree on its sign. They span 25 kJ/mol, or 11% of ωB97M-V's.", "its_parts_kJ_per_mol": {"ωB97M-V electronic energy": 256.9, "spin–orbit shift": -9.0, "PBE0-D3(BJ) zero-point energy": -14.2, "heating to 298 K": 3.3}, "PBE0-D3(BJ)_entropy_at_298_K_J_per_mol_K": 167, "ωB97M-V_Gibbs_energy_at_1_bar_kJ_per_mol": {"298 K": 187, "500 K": 153, "700 K": 119}, "D3(BJ)_dispersion's_part_of_PBE0's_value_kJ_per_mol": 14.8}, "the_broken_bond_in_PBE0-D3(BJ)": {"ligand": "PH3", "distances_Å": {"Ir–P": 2.2}, "bond_order": 0.77, "relaxed_force_constant_N_per_m": 281, "ligand's_intrinsic_charge_e": 0.25, "ligand's_Bader_charge_e": 0.26, "electronic_energy_to_part_the_unrelaxed_fragments_kJ_per_mol": 276, "their_relaxation_afterwards_kJ_per_mol": {"the rest": -6, "the ligand": -3}}, "ceilings_on_the_rate": {"method": "A rough ceiling, as no path was searched: the equilibrium constant, times the rate at which the two products would rejoin if every collision of hard spheres 5 Å across did so, and at most kT/h. A barrier to rejoining, a change of spin or the need to line up makes the real rate lower, perhaps by powers of ten. It's the forward rate alone, in the high-pressure limit, so a small molecule at a reactor's pressure can be far slower, and a surface far faster. The rates aren't checked against measurements, and an error of 10 kJ/mol changes one 8-fold at 300 °C. The methods share their entropies, whose error can be tenfold too, and isn't in the spread.", "200 °C": {"log10_of_the_rate_per_s": {"ωB97M-V": -7.5, "PBE0-D3(BJ)": -8.7, "r²SCAN-D4": -7.6, "ωB97M(2)": -10.3, "CCSD(T)": -9.1}, "spread_across_methods_in_powers_of_ten": 2.8, "in_ωB97M-V": {"set_by": "the products' parting", "ΔH_kJ_per_mol": 236, "log10_of_the_prefactor_of_exp(−ΔH/RT)_per_s": 18.5}}, "300 °C": {"log10_of_the_rate_per_s": {"ωB97M-V": -3.0, "PBE0-D3(BJ)": -4.0, "r²SCAN-D4": -3.1, "ωB97M(2)": -5.3, "CCSD(T)": -4.3}, "spread_across_methods_in_powers_of_ten": 2.3, "in_ωB97M-V": {"set_by": "the products' parting", "ΔH_kJ_per_mol": 235, "log10_of_the_prefactor_of_exp(−ΔH/RT)_per_s": 18.4}}, "400 °C": {"log10_of_the_rate_per_s": {"ωB97M-V": 0.2, "PBE0-D3(BJ)": -0.7, "r²SCAN-D4": 0.1, "ωB97M(2)": -1.8, "CCSD(T)": -0.9}, "spread_across_methods_in_powers_of_ten": 1.9, "in_ωB97M-V": {"set_by": "the products' parting", "ΔH_kJ_per_mol": 234, "log10_of_the_prefactor_of_exp(−ΔH/RT)_per_s": 18.3}}}, "species": [{"species": "IrCp(CO)(PH3)", "name": "carbonyl(cyclopentadienyl)(phosphine)iridium", "formula": "C6H8IrOP", "spin": "singlet", "spins_tried": ["singlet", "triplet"], "starts_relaxed": {"by the learned potential": 30, "by DFT, until clearly higher": 5}, "in_PBE0-D3(BJ)": {"bonds_to_the_centre": [{"ligand": "Cp", "count": 1, "binds": "by 5 of its 5 possible donor atoms", "distances_Å": {"Ir–C": [2.246, 2.248, 2.249, 2.289, 2.29]}, "sum_of_those_bonds'_orders": 1.1, "ligand's_intrinsic_charge_e": -0.43}, {"ligand": "CO", "count": 1, "distances_Å": {"Ir–C": 1.823}, "bond_order": 1.24, "relaxed_force_constant_N_per_m": 477, "ligand's_intrinsic_charge_e": -0.22}, {"ligand": "PH3", "count": 1, "distances_Å": {"Ir–P": 2.2}, "bond_order": 0.77, "relaxed_force_constant_N_per_m": 281, "ligand's_intrinsic_charge_e": 0.25}], "angles_degrees": {"C–Ir–Cp": [140], "C–Ir–P": [87], "Cp–Ir–P": [134]}, "centre's_charge_e": {"intrinsic": 0.41, "Bader": 0.24}, "dipole_moment_D": 3.05, "highest_filled_level_eV": -5.4, "orbital_gap_eV": 4.81, "zero_point_energy_kJ_per_mol": 318.9, "entropy_at_298_K_J_per_mol_K": 419, "strongest_harmonic_infrared_bands_[cm⁻¹,km/mol]": [[812, 60], [1071, 206], [2058, 971], [2406, 137], [2462, 42]], "atoms_Å": "Ir 0.000 0.000 0.000; C -1.550 -1.537 0.542; C -0.283 -2.197 0.375; C 0.598 -1.728 1.377; C -0.106 -0.735 2.122; C -1.450 -0.659 1.646; H -2.429 -1.705 -0.058; H -0.057 -2.942 -0.370; H 1.617 -2.041 1.532; H 0.293 -0.182 2.958; H -2.232 -0.030 2.038; C -0.025 0.372 -1.784; O -0.025 0.634 -2.908; P 1.024 1.931 0.252; H 0.430 2.957 1.027; H 2.298 1.979 0.870; H 1.329 2.700 -0.888"}}, {"species": "IrCp(CO)", "name": "carbonyl(cyclopentadienyl)iridium", "formula": "C6H5IrO", "spin": "triplet", "⟨S²⟩_in_ωB97M-V": 2.006, "spins_tried": ["singlet", "triplet"], "electronic_energies_of_other_low_spins_over_this_one_kJ_per_mol": {"broken-symmetry singlet (a mixture of spins, with ⟨S²⟩ = 0.63 in ωB97M-V)": {"ωB97M-V": 8.4, "PBE0-D3(BJ)": 7.5, "r²SCAN-D4": 9.2, "ωB97M(2)": 5.5}}, "starts_relaxed": {"by the learned potential": 82, "by DFT, until clearly higher": 2}, "in_PBE0-D3(BJ)": {"bonds_to_the_centre": [{"ligand": "Cp", "count": 1, "binds": "by 5 of its 5 possible donor atoms", "distances_Å": {"Ir–C": [2.229, 2.241, 2.242, 2.26, 2.26]}, "sum_of_those_bonds'_orders": 1.54, "ligand's_intrinsic_charge_e": -0.31}, {"ligand": "CO", "count": 1, "distances_Å": {"Ir–C": 1.846}, "bond_order": 1.23, "relaxed_force_constant_N_per_m": 412, "ligand's_intrinsic_charge_e": -0.17}], "angles_degrees": {"C–Ir–Cp": [141]}, "centre's_charge_e": {"intrinsic": 0.48, "Bader": 0.36}, "centre's_intrinsic_spin_population": 1.3, "dipole_moment_D": 3.27, "highest_filled_level_eV": -5.59, "orbital_gap_eV": 2.76, "zero_point_energy_kJ_per_mol": 241.9, "entropy_at_298_K_J_per_mol_K": 377, "strongest_harmonic_infrared_bands_[cm⁻¹,km/mol]": [[531, 17], [543, 12], [825, 65], [1023, 26], [2082, 1202]], "atoms_Å": "Ir 0.000 0.000 0.000; C 2.228 -0.115 0.357; C 1.585 -1.145 1.095; C 0.714 -0.533 2.043; C 0.826 0.880 1.889; C 1.759 1.138 0.847; H 2.937 -0.258 -0.443; H 1.730 -2.204 0.956; H 0.101 -1.047 2.766; H 0.293 1.625 2.457; H 2.049 2.111 0.486; C -0.408 0.523 -1.723; O -0.599 0.874 -2.799"}}, {"species": "PH3", "name": "phosphine", "formula": "H3P", "smiles": "P", "spin": "singlet"}], "notes_on_the_results": {"doubts": ["In ωB97M-V the broken-symmetry singlet (a mixture of spins, with ⟨S²⟩ = 0.63 in ωB97M-V) of IrCp(CO) is only 8 kJ/mol higher, which is too little to be sure of its spin."]}, "run_times": ["search over shapes, conformers and spins, with the learned potential OrbMol-v2, 3 runs (4 to 17 atoms): 8 to 153 s each on 4 vCPUs (AMD EPYC).", "PBE0-D3(BJ) relaxations and vibrations, in the DFT code, 2 runs (13 to 17 atoms): 584 to 930 s each on 8 vCPUs (AMD EPYC).", "single points in four functionals, with PBE0's charges and bond orders, in the DFT code, 3 runs (13 to 17 atoms): 187 to 322 s each on 8 vCPUs (AMD EPYC).", "PBE0-D3(BJ) relaxations and vibrations, in the DFT code (4 atoms): 8 s on 4 vCPUs (AMD EPYC).", "single points in four functionals, with PBE0's charges and bond orders, in the DFT code (4 atoms): 8 s on 4 vCPUs (AMD EPYC).", "PBE0 single points without and with spin–orbit coupling, in the DFT code (17 atoms): 14 s on 8 vCPUs (AMD EPYC).", "CCSD(T) in a triple-zeta basis, and MP2 in a quadruple-zeta one, in the DFT code, 2 runs (13 to 17 atoms): 373 to 778 s each on 32 vCPUs (AMD EPYC).", "PBE0 single points without and with spin–orbit coupling, in the DFT code, 2 runs (4 to 13 atoms): 3 to 84 s each on 4 vCPUs (AMD EPYC).", "CCSD(T) in a triple-zeta basis, and MP2 in a quadruple-zeta one, in the DFT code, in which at least one calculation stopped for want of memory (13 atoms): 195 s on 16 vCPUs (AMD EPYC).", "CCSD(T) in a triple-zeta basis, and MP2 in a quadruple-zeta one, in the DFT code (4 atoms): 4 s on 4 vCPUs (AMD EPYC).", "PBE0-D3(BJ) single points of the two unrelaxed fragments, in the DFT code (13 atoms): 21 s on 8 vCPUs (Intel Xeon)."]}